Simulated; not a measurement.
{"step": "cyclo[CH(SiH3)CHCHCHCH]* → (Cp)* + SiH3*", "abbreviations": {"Cp": "cyclopentadienyl, C5H5"}, "face": "PtSi(011)", "about": "Part of a network of reactions for the thermal atomic layer deposition of PtSi on itself. The slab was cut from the crystal at rev-vdW-DF2's lattice (a = 5.657, b = 3.626, c = 5.967 Å), and is 8.2 Å thick, with its lowest 50% of atoms held and Si outermost. In rev-vdW-DF2 it had the lowest surface energy of 37 endings of 9 low-index faces that aren't polar, each in its smallest cell, at chemical potentials midway between those of the film's equilibria with its two neighbouring solids. In rev-vdW-DF2's tests of this slab with Cl, CO and an adatom, a finer k-mesh than the energies' moved an energy of adsorption by up to 0.02 eV (1.4%), and more held layers by 0.11 eV (9.7%), where the percentages are of those energies' mean size.", "method": "Plane-wave PAW DFT in our DFT code. rev-vdW-DF2 made the structures and vibrations, from starts that learned potentials proposed, and r²SCAN+rVV10, optB88-vdW and RPBE are single points on those structures. optB88-vdW is close kin to rev-vdW-DF2, so their agreement shows little, and RPBE has no dispersion, so it binds large fragments too weakly. A star marks what is adsorbed. Each fragment is alone in its cell on a clean face, where a film that grows is crowded and rough. Energies are electronic, with no zero-point energy unless they say so. The slab is Pt48Si48, with its lowest 48 atoms held, in a cell of 1.58 nm² by 25 Å, with a dipole correction. Its k-mesh is 2×2 shifted for structures and 2×2 shifted for energies, which are extrapolated from a Gaussian smearing of 0.2 eV. Each energy had a search for lower electronic states. rev-vdW-DF2's also tested for a magnet, and the other methods have spin only where it found one. Wavenumbers are with the slab held still, so by the reduced mass the stretch of a bond to one of its atoms is too low, by up to about half where that atom is much the lighter. Reactants and products are each at their lowest found, and apart, from runs that aren't among those timed here. For a metal complex that any cycle doses, a whole silane, H2, O2, O3 and N2O, that is only among the forms in which it lands from the gas. Free molecules and solids were relaxed in rev-vdW-DF2 too, in cells and meshes of their own, and each method has one cutoff for them and the slab. Atoms count as bonded within 1.22 times the sum of their covalent radii plus 0.1 Å, and hollows of different stacking aren't told apart.", "search": "The learned potential PET-MAD began 18 scans and 40 guesses with the bonds half made, and refined the lowest, which it also tried at 24 other places. Another learned potential climbed from 32 copies of the lowest tops. DFT tried 3 of the lowest paths, and a lower one may exist. Moves between sites and conformers are taken to be faster than the step. One calculator jumped between all these structures, which is the likely cause of any warning on its trajectory's energy.", "known_errors": ["Against 15 barriers of small molecules on Ru, Rh, Ir and NiAl, derived from measurements (three are those of functionals that match molecular beams, one of them RPBE), the mean absolute error was 0.41 eV (46% of the mean size) in rev-vdW-DF2, 0.50 (55%) in r²SCAN+rVV10, 0.35 (39%) in optB88-vdW and 0.16 (18%) in RPBE. On average rev-vdW-DF2 put the 7 from the gas 0.56 eV (77%) too low, the 5 splittings on the surface 0.29 eV (31%) too low and the 3 recombinations 0.28 eV (22%) too high. In rev-vdW-DF2, 29 differences between them of over 0.2 eV (0.87 on average) were 58% off, and 86% had the right sign. So rev-vdW-DF2 missed our pass mark (0.2 eV and 25%, with differences under 50% off and 85% right in sign). RPBE met it. Trends between faces are barely tested. No measured case had a halogen, a precursor or a large ligand, or was on Mo or a silicide.", "A random 162 steps were searched again on PET-MAD alone, about three times as hard and from another seed. In rev-vdW-DF2 its top was over 0.1 eV lower (about 14% of a typical barrier) in 24, and that much higher in 11. Only 10 of the lower ones were converged saddles that lead to the products, and those were at most 0.5 eV lower.", "As a test of the program alone, VASP made r²SCAN+rVV10 single points on the same structures for 1099 steps of smaller fragments without spin. Its barriers differed from our DFT code's by a mean 0.004 eV (0.6% of their mean size), and by at most 0.03."], "outcome": "The top is a saddle that was converged on DFT's forces, with a negative curvature along its mode. DFT relaxations from its two sides gave the structures before and after it. Those could stop at 0.05 eV/Å, so either may be a shelf and no true minimum.", "top_above_the_reactants_eV": {"rev-vdW-DF2": 1.53, "r²SCAN+rVV10": 1.7, "optB88-vdW": 1.51, "RPBE": 1.56, "range": "0.19 eV, 12% of their mean size (0.19 eV without RPBE)"}, "top_above_the_free_molecule_eV": {"rev-vdW-DF2": -0.49, "r²SCAN+rVV10": -0.68, "optB88-vdW": -0.52, "RPBE": 0.61, "range": "1.29 eV, 224% of their mean size (0.19 eV without RPBE)", "signs": "differ, but only by RPBE's"}, "reaction_energy_eV": {"rev-vdW-DF2": -0.09, "r²SCAN+rVV10": -0.16, "optB88-vdW": -0.02, "RPBE": -0.12, "range": "0.14 eV, of values near zero (0.14 eV without RPBE)", "signs": "too near zero to tell"}, "rates": {"about": "By transition-state theory, at kT/h over the highest in free energy of the top and the two sides, with no tunnelling, diffusion or count of equivalent paths. Where two fragments meet, a constant is per site, and is to be multiplied by both coverages. The adsorbate's atoms vibrate harmonically on a rigid slab, with imaginary modes and those under 50 cm⁻¹ raised to that, which understates the entropy of what is loosely bound.", "°C": [200, 300, 400], "forward": {"rev-vdW-DF2_zero_point_change_to_the_top_eV": -0.07, "rev-vdW-DF2_prefactor_over_the_top_at_300_°C_per_s": "1.9e+13", "log10_rate_constant_per_s": {"rev-vdW-DF2": [-2.3, 0.5, 2.4], "r²SCAN+rVV10": [-4.1, -1.0, 1.2], "optB88-vdW": [-2.2, 0.6, 2.6], "RPBE": [-2.6, 0.2, 2.2], "range": [1.9, 1.6, 1.4], "range_without_RPBE": [1.9, 1.6, 1.4]}}, "backward": {"rev-vdW-DF2_zero_point_change_to_the_top_eV": -0.01, "rev-vdW-DF2_prefactor_over_the_top_at_300_°C_per_s": "7.9e+12", "log10_rate_constant_per_s": {"rev-vdW-DF2": [-4.2, -1.2, 0.9], "r²SCAN+rVV10": [-6.8, -3.4, -0.9], "optB88-vdW": [-3.3, -0.5, 1.6], "RPBE": [-4.9, -1.8, 0.4], "range": [3.5, 2.9, 2.5], "range_without_RPBE": [3.5, 2.9, 2.5]}}, "from_the_gas": {"about": "Of an ideal gas that is trapped at every collision, and then either leaves or takes this step, on 15 sites a nm².", "collisions_per_site_and_s_at_10_Pa": [8200.0, 7500.0, 6900.0], "log10_chance_per_collision": {"rev-vdW-DF2": [-0.3, -0.9, -1.3], "r²SCAN+rVV10": [0.0, 0.0, -0.2], "optB88-vdW": [-0.2, -0.7, -1.2], "RPBE": [-11.8, -10.5, -9.6], "range": [11.8, 10.5, 9.4], "range_without_RPBE": [0.3, 0.9, 1.1]}}}, "in_rev-vdW-DF2": {"apart": {"cyclo[CH(SiH3)CHCHCHCH]*": "C to 1 Si (×2)", "(Cp)*": "C to 1 Si (×2); C to 1 Pt", "SiH3*": "Si to 1 Si"}, "along_the_path": {"before": {"eV_against_the_top_on_the_structures_mesh": -1.2, "parting_Si1–C5_Å": 1.91, "bonded": "C to 1 Si (×2)"}, "top": {"eV_against_the_top_on_the_structures_mesh": 0.0, "parting_Si1–C5_Å": 2.08, "bonded": "C to 1 Si"}, "after": {"eV_against_the_top_on_the_structures_mesh": -1.42, "parting_Si1–C5_Å": 4.34, "bonded": "Si to 1 Si; C to 1 Si"}}, "at_the_top": {"bonds_to_the_slab_Å": {"C11–Si(s)": [2.07]}, "own_bonds_Å": {"Si1–H2": 1.49, "Si1–H3": 1.49, "Si1–H4": 1.48, "Si1–C5": 2.08, "C5–C7": 1.48, "C7–C9": 1.36, "C9–C11": 1.48, "C5–C13": 1.43, "C11–C13": 1.44}, "bader_charge_e": -0.1, "bader_charges_e": {"Si1": 2.46, "C5": -0.43, "C7": -0.04, "C9": -0.04, "C11": -0.45, "C13": -0.04}, "work_function_eV": {"clean": 5.07, "with_it": 4.29}, "largest_move_of_a_slab_atom_Å": 0.08, "wavenumbers_cm-1": "122i 50 88 97 134 161 181 186 234 252 546 578 603 660 690 714 771 789 805 808 829 877 899 903 955 979 1015 1029 1089 1218 1288 1307 1372 1514 2069 2162 2199 2986 2992 3099 3116 3136", "structure_Å": "Si1 0.00 0.00 2.26; H2 1.09 0.08 3.28; H3 0.13 0.92 1.10; H4 -0.58 -1.36 2.10; C5 -1.56 0.95 3.26; H6 -1.44 0.33 4.16; C7 -1.28 2.40 3.31; H8 -0.43 2.85 3.83; C9 -2.19 3.06 2.55; H10 -2.22 4.13 2.35; C11 -3.14 2.09 1.96; H12 -4.21 2.35 1.90; C13 -2.77 0.81 2.51; H14 -3.32 -0.12 2.37; Si(s) -2.85 1.91 -0.07"}}, "notes": ["cyclo[CH(SiH3)CHCHCHCH]* is taken as it lands from the gas, with no full bond from its Si to the slab. A form with one may be much lower, and may be the one in which it lands on another face."], "run_times": ["a search for a fragment's poses with the learned potential PET-MAD (110 atoms): 1,026 s on 16 vCPUs (AMD EPYC).", "a search for a step's saddles with the learned potential PET-MAD (110 atoms): 1,553 s on 16 vCPUs (AMD EPYC).", "rev-vdW-DF2 search for a saddle and its ends in our DFT code, with the learned potential PET-MAD choosing the steps (110 atoms): 1,638 s on 16 vCPUs (AMD EPYC).", "rev-vdW-DF2 relaxation of a slab in our DFT code (96 atoms): 43 s on 16 vCPUs (AMD EPYC).", "rev-vdW-DF2 single point on a slab in our DFT code, with a search for lower electronic states, 3 runs (96 to 110 atoms): 25 to 431 s each on 16 vCPUs (AMD EPYC, Intel Xeon).", "r²SCAN+rVV10 single point on a slab in our DFT code, with a search for lower electronic states, 2 runs (96 to 110 atoms): 137 to 564 s each on 16 vCPUs (AMD EPYC, Intel Xeon).", "optB88-vdW single point on a slab in our DFT code, with a search for lower electronic states, 2 runs (96 to 110 atoms): 42 to 47 s each on 16 vCPUs (AMD EPYC).", "RPBE single point on a slab in our DFT code, with a search for lower electronic states, 2 runs (96 to 110 atoms): 25 to 51 s each on 16 vCPUs (AMD EPYC).", "searches for saddles and their ends with a learned potential, and not DFT (110 atoms): 17 s on one shared H100.", "rev-vdW-DF2 force constants of an adsorbate by finite differences in our DFT code, 3 runs (110 atoms): 591 to 1,540 s each on 16 vCPUs (AMD EPYC, Intel Xeon)."]}